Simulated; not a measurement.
{"material": "amorphous SiO₂/largely crystalline HfO₂ with an oxide layer of 75% Nb and 25% Al", "family": "dipole layers between amorphous silica and largely crystalline hafnia", "design": {"dopant": "Nb", "codopant": "Al", "share": 25}, "added_cations_1e14_per_cm2": {"Al": 1.81, "Nb": 5.44}, "method": "Learned potentials made this structure. NEP89 quenched the two films, and PET-MAD relaxed them, and then, with every mass set to 25 u, melted the middle of the stack at 5000 K, held it at 3200 K for 4.5 ps, cooled it to 1400 K in 9 ps and then to 100 K, and relaxed it. r²SCAN at 500 eV (PAW, Γ point, dipole correction) then relaxed it for up to 12 steps, towards 0.12 eV/Å. Atoms tagged 0 stayed where the potentials put them, and those tagged 2 moved as one body. The undoped stacks' and crystalline oxides' values were calculated beforehand in the DFT code, with the same PAW files. A threshold shift is the vacuum step of a blank, which is the same stack with a layer of HfO₂, less this stack's.", "check_against_measurements": "This method missed its check: for six elements, differences between mean shifts were 0.32 V off, where 0.25 was allowed and predicting no change gives 0.44. That supports a large change's direction, and not its size. The other quantities are unchecked. Measured with Al alone, in other stacks: +40 mV for each 10¹⁴/cm² (Suarez-Segovia et al., IEEE Electron Device Letters), and +0.12 V for 0.56 nm of its oxide (Zheng et al., IEEE Transactions on Electron Devices, 2022). No measured shift was compared for Nb.", "limits": "There is no silicon channel, gate metal or fixed charge, and the layer was put at the interface by hand. The potentials have no explicit long-range electrostatics. PET-MAD's energies favour large dipoles more than r²SCAN's do, so it probably exaggerates differences between layers. The slab's free faces can set its gap. The melt's height is fixed by an assumed volume for each oxide, which the added thickness mostly repeats.", "note": "This is one small glass. Its step scatters from glass to glass by 0.6 to 1.2 V, depending on the layer, so only the mean of many is a prediction. A state's shares are as the DFT code divides it among the atoms, and another division would give other shares.", "zero_of_the_shifts": "The blank only adds HfO₂ to HfO₂, which should shift nothing, yet its vacuum step lies 0.26 ± 0.05 V from that of the stack with no layer, for an unknown cause. So the zero of these shifts is unsure by about that much, and those from the blank were mostly more negative than the measured ones. This layer's mean shift is negative from the blank and positive from the stack with no layer, so the calculation doesn't show which way it moves a threshold.", "threshold_shift_of_all_cells_V": {"mean": -0.023, "standard_error": 0.067, "cells": 127, "mean_from_the_stack_with_no_layer": 0.238}, "r2SCAN": {"vacuum_step_hafnia_less_silica_eV": -2.32, "slab_gap_eV": 2.394, "highest_filled_state_shares": {"Si": 0.06, "O": 0.94, "Hf": 0.0, "Al": 0.0, "Nb": 0.0}, "lowest_empty_state_shares": {"Si": 0.0, "O": 0.34, "Hf": 0.06, "Al": 0.0, "Nb": 0.6}, "threshold_shift_V": 0.812, "largest_force_left_eV_per_angstrom": 0.1, "dopants": {"Al": {"effective_coordination_number": 3.86, "oxygen_bond_angstrom": 1.753, "share_of_its_oxygens_on_Si": 0.62, "share_of_its_oxygens_on_Hf": 0.38}, "Nb": {"effective_coordination_number": 4.9, "oxygen_bond_angstrom": 1.936, "share_of_its_oxygens_on_Si": 0.19, "share_of_its_oxygens_on_Hf": 0.7}}, "Si_O_Si_bridges": 42, "oxygens_on_one_Si": 11, "O_O_bonds": 0}, "structure_from_the_learned_potentials": {"cell_angstrom": [10.5, 10.5, 30.0], "elements": "Si O O O O O O Si O Si O O Si O Si Si O O O O O O O Si O Si Si Si O Si O O Si O Si O O O Si Si O O O O O O Si Si O O O O O O Si Si O O O O O Si Si O O O O Si O Si O Si O Hf Hf O Hf Hf Hf O O Hf Hf O O Hf Hf O Hf O O O O O O O Hf O Hf Hf O O O Hf O O O O O O Hf O O Hf O O O Hf O O O Hf O O O Hf O Hf O O O O O O O Hf Hf O Hf Hf O O O O O O Al O O O O Nb O O Nb O O O Al O O Nb Nb O O Nb Nb O O O", "tags": "00010101010100010110011010101001110000010110100111100011001011001011111012222121222122121121212221111221221122111111122222211221112121211221211111111111111111111111111111", "positions_angstrom": [[4.192, 7.309, 6.53], [10.113, 2.678, 7.206], [5.676, 0.878, 5.408], [4.747, 9.261, 15.033], [7.445, 2.252, 6.914], [6.394, 8.31, 18.695], [2.158, 2.069, 6.685], [5.636, 9.882, 11.371], [2.629, 6.923, 6.303], [9.402, 3.116, 13.458], [1.363, 6.406, 8.631], [8.239, 3.207, 12.312], [7.486, 5.762, 8.865], [6.693, 7.176, 8.752], [5.198, 10.013, 6.227], [8.171, 0.33, 10.023], [8.448, 8.192, 6.664], [8.002, 5.015, 10.199], [0.638, 9.523, 12.504], [10.499, 6.681, 6.263], [5.989, 3.708, 5.54], [2.372, 1.99, 11.404], [9.095, 2.545, 17.803], [3.377, 1.341, 7.48], [0.678, 9.042, 9.051], [1.363, 6.176, 7.003], [9.933, 0.112, 12.703], [5.959, 2.256, 6.291], [3.821, 3.504, 9.931], [1.162, 3.162, 7.366], [6.44, 9.789, 7.249], [5.983, 3.625, 11.045], [1.09, 7.684, 9.589], [9.124, 0.241, 11.332], [8.837, 1.728, 7.511], [5.156, 6.067, 6.171], [8.263, 9.516, 9.067], [6.666, 4.734, 7.911], [5.213, 7.354, 9.368], [9.911, 5.846, 14.222], [4.788, 8.552, 5.624], [4.218, 2.45, 13.416], [4.859, 5.926, 10.03], [4.737, 2.256, 7.391], [6.621, 0.376, 10.524], [1.644, 3.34, 8.922], [6.424, 5.077, 6.316], [3.4, 1.367, 12.536], [6.423, 9.411, 12.689], [2.782, 8.014, 19.36], [10.201, 5.333, 15.775], [8.926, 6.031, 8.181], [8.643, 1.626, 9.119], [3.774, 10.405, 6.897], [4.633, 4.533, 10.838], [7.362, 4.296, 11.484], [4.245, 7.67, 8.128], [7.83, 5.786, 5.816], [5.18, 8.594, 10.435], [1.404, 4.589, 6.68], [0.175, 7.101, 13.573], [1.209, 7.994, 12.673], [8.938, 6.659, 6.671], [8.978, 0.225, 6.899], [1.642, 3.382, 14.973], [2.813, 1.052, 8.978], [1.302, 7.332, 11.152], [2.623, 2.438, 9.86], [10.185, 4.539, 13.274], [6.816, 5.909, 13.9], [6.918, 5.592, 12.345], [8.029, 9.513, 7.456], [6.936, 3.301, 16.972], [9.44, 1.488, 24.165], [4.192, 9.322, 23.064], [0.694, 7.883, 24.588], [5.941, 1.487, 24.166], [3.636, 7.402, 15.077], [9.44, 6.738, 24.164], [4.02, 10.061, 18.563], [2.442, 8.205, 22.772], [7.69, 9.325, 23.067], [2.442, 6.735, 24.161], [10.26, 8.302, 16.454], [0.688, 5.442, 24.531], [0.691, 4.071, 23.062], [0.323, 2.719, 19.226], [7.686, 5.444, 24.537], [2.252, 10.22, 20.084], [0.58, 9.555, 20.971], [7.692, 2.637, 24.591], [6.692, 1.484, 19.439], [5.942, 2.957, 22.776], [0.072, 0.673, 15.836], [7.692, 7.886, 24.592], [4.191, 7.883, 24.59], [7.69, 4.074, 23.065], [8.34, 6.263, 14.276], [1.481, 7.811, 17.625], [7.883, 1.363, 21.067], [7.917, 9.834, 20.817], [2.441, 2.955, 22.77], [4.189, 2.634, 24.59], [4.179, 10.379, 16.599], [7.686, 0.195, 24.54], [9.429, 0.236, 22.58], [9.214, 5.102, 18.536], [0.866, 6.756, 20.8], [0.694, 2.633, 24.589], [2.437, 0.231, 22.579], [7.628, 6.718, 18.412], [4.648, 6.79, 20.406], [4.079, 4.374, 20.875], [2.66, 6.019, 20.352], [0.898, 3.455, 17.515], [4.206, 9.587, 20.972], [2.864, 8.767, 16.552], [0.692, 9.321, 23.063], [9.44, 8.209, 22.776], [5.936, 0.234, 22.58], [0.688, 0.192, 24.533], [4.191, 4.072, 23.063], [2.438, 5.48, 22.578], [9.489, 1.294, 19.988], [7.572, 5.667, 16.64], [5.942, 6.735, 24.164], [5.935, 5.484, 22.578], [9.714, 5.828, 20.464], [3.992, 4.007, 17.307], [0.932, 9.656, 18.527], [4.192, 0.192, 24.535], [7.528, 3.604, 20.975], [5.942, 8.208, 22.776], [8.88, 3.151, 15.015], [9.429, 5.484, 22.579], [2.162, 4.676, 16.565], [9.595, 9.619, 19.569], [9.441, 2.959, 22.776], [2.441, 1.486, 24.163], [5.987, 4.952, 20.523], [4.191, 5.441, 24.534], [7.517, 8.948, 15.579], [9.376, 7.673, 19.092], [0.408, 4.116, 20.687], [6.022, 0.733, 16.704], [7.631, 6.284, 20.408], [6.298, 8.855, 14.301], [5.799, 7.131, 14.187], [8.598, 10.425, 17.676], [4.038, 4.936, 12.27], [2.384, 0.7, 13.66], [1.533, 1.568, 15.095], [4.316, 0.248, 11.816], [1.989, 5.809, 18.438], [4.743, 8.499, 19.554], [6.074, 5.268, 18.577], [6.07, 4.587, 14.595], [4.901, 6.699, 16.743], [4.398, 4.14, 13.746], [10.29, 1.718, 13.202], [1.827, 1.571, 19.706], [5.423, 4.953, 16.639], [8.877, 4.18, 16.744], [1.949, 6.609, 16.004], [3.739, 5.143, 15.063], [7.327, 1.547, 17.724], [9.215, 9.676, 15.89], [9.125, 10.043, 13.977], [2.626, 7.901, 13.438], [2.886, 1.304, 16.344]]}, "structure_after_r2SCAN": {"cell_angstrom": [10.5, 10.5, 30.0], "elements": "Si O O O O O O Si O Si O O Si O Si Si O O O O O O O Si O Si Si Si O Si O O Si O Si O O O Si Si O O O O O O Si Si O O O O O O Si Si O O O O O Si Si O O O O Si O Si O Si O Hf Hf O Hf Hf Hf O O Hf Hf O O Hf Hf O Hf O O O O O O O Hf O Hf Hf O O O Hf O O O O O O Hf O O Hf O O O Hf O O O Hf O O O Hf O Hf O O O O O O O Hf Hf O Hf Hf O O O O O O Al O O O O Nb O O Nb O O O Al O O Nb Nb O O Nb Nb O O O", "tags": "00010101010100010110011010101001110000010110100111100011001011001011111012222121222122121121212221111221221122111111122222211221112121211221211111111111111111111111111111", "positions_angstrom": [[4.192, 7.309, 6.53], [10.113, 2.678, 7.206], [5.676, 0.878, 5.408], [4.58, 9.16, 14.971], [7.445, 2.252, 6.914], [5.922, 8.3, 18.553], [2.158, 2.069, 6.685], [5.586, 9.891, 11.326], [2.629, 6.923, 6.303], [9.295, 3.082, 13.432], [1.363, 6.406, 8.631], [8.174, 3.135, 12.256], [7.486, 5.762, 8.865], [6.693, 7.176, 8.752], [5.198, 10.013, 6.227], [8.123, 0.338, 9.993], [8.448, 8.192, 6.664], [8.005, 4.989, 10.182], [0.468, 9.49, 12.56], [10.499, 6.681, 6.263], [5.989, 3.708, 5.54], [2.316, 2.014, 11.38], [8.797, 2.461, 17.697], [3.377, 1.341, 7.48], [0.636, 9.048, 9.0], [1.363, 6.176, 7.003], [9.767, 0.076, 12.712], [5.959, 2.256, 6.291], [3.83, 3.463, 9.852], [1.162, 3.162, 7.366], [6.44, 9.789, 7.249], [5.952, 3.575, 10.974], [1.029, 7.692, 9.549], [9.036, 0.252, 11.322], [8.837, 1.728, 7.511], [5.156, 6.067, 6.171], [8.263, 9.516, 9.067], [6.666, 4.734, 7.911], [5.213, 7.354, 9.368], [9.756, 5.82, 14.161], [4.788, 8.552, 5.624], [4.119, 2.385, 13.401], [4.863, 5.912, 10.002], [4.737, 2.256, 7.391], [6.569, 0.382, 10.477], [1.644, 3.34, 8.922], [6.424, 5.077, 6.316], [3.32, 1.323, 12.48], [6.333, 9.432, 12.668], [2.402, 8.018, 19.277], [10.049, 5.324, 15.714], [8.926, 6.031, 8.181], [8.643, 1.626, 9.119], [3.774, 10.405, 6.897], [4.614, 4.502, 10.757], [7.323, 4.241, 11.424], [4.245, 7.67, 8.128], [7.83, 5.786, 5.816], [5.155, 8.58, 10.432], [1.404, 4.589, 6.68], [0.027, 7.065, 13.521], [1.062, 7.966, 12.639], [8.938, 6.659, 6.671], [8.978, 0.225, 6.899], [1.397, 3.267, 14.947], [2.813, 1.052, 8.978], [1.159, 7.344, 11.119], [2.609, 2.43, 9.839], [10.071, 4.505, 13.237], [6.674, 5.852, 13.819], [6.838, 5.526, 12.275], [8.029, 9.513, 7.456], [6.654, 3.25, 16.832], [8.913, 1.501, 24.068], [3.665, 9.334, 22.966], [0.166, 7.895, 24.491], [5.414, 1.499, 24.068], [3.502, 7.317, 14.99], [8.913, 6.75, 24.066], [3.657, 10.048, 18.488], [1.915, 8.218, 22.674], [7.163, 9.337, 22.97], [1.914, 6.747, 24.064], [10.052, 8.194, 16.319], [0.161, 5.455, 24.433], [0.164, 4.084, 22.965], [-0.1, 2.729, 19.145], [7.159, 5.457, 24.44], [1.79, 10.188, 19.965], [0.098, 9.578, 20.872], [7.165, 2.649, 24.494], [6.33, 1.478, 19.283], [5.414, 2.97, 22.678], [-0.061, 0.526, 15.758], [7.165, 7.899, 24.494], [3.663, 7.896, 24.492], [7.162, 4.087, 22.968], [8.188, 6.23, 14.211], [1.248, 7.756, 17.482], [7.495, 1.368, 20.949], [7.454, 9.847, 20.687], [1.914, 2.967, 22.673], [3.662, 2.646, 24.492], [3.969, 10.292, 16.528], [7.159, 0.208, 24.442], [8.902, 0.248, 22.483], [8.813, 5.037, 18.517], [0.394, 6.753, 20.607], [0.166, 2.646, 24.492], [1.909, 0.243, 22.482], [7.128, 6.677, 18.255], [4.227, 6.764, 20.276], [3.573, 4.389, 20.779], [2.216, 6.018, 20.261], [0.388, 3.606, 17.434], [3.693, 9.609, 20.907], [2.696, 8.664, 16.477], [0.164, 9.334, 22.966], [8.913, 8.222, 22.678], [5.409, 0.247, 22.482], [0.161, 0.205, 24.435], [3.664, 4.085, 22.965], [1.91, 5.493, 22.481], [9.095, 1.288, 19.902], [7.373, 5.59, 16.53], [5.414, 6.748, 24.067], [5.408, 5.496, 22.48], [9.209, 5.839, 20.363], [3.666, 3.916, 17.189], [0.527, 9.543, 18.43], [3.664, 0.205, 24.438], [7.028, 3.576, 20.893], [5.415, 8.22, 22.679], [8.713, 3.129, 14.96], [8.902, 5.497, 22.481], [1.863, 4.621, 16.46], [9.151, 9.567, 19.436], [8.914, 2.972, 22.678], [1.914, 1.498, 24.065], [5.512, 4.933, 20.407], [3.664, 5.454, 24.437], [7.338, 8.817, 15.52], [8.817, 7.65, 19.0], [-0.081, 4.095, 20.641], [5.799, 0.652, 16.542], [7.118, 6.268, 20.29], [6.131, 8.784, 14.231], [5.636, 7.069, 14.047], [8.317, 10.376, 17.567], [3.953, 4.874, 12.167], [2.291, 0.612, 13.559], [1.352, 1.448, 14.962], [4.25, 0.241, 11.738], [1.697, 5.783, 18.322], [4.344, 8.52, 19.516], [5.719, 5.122, 18.458], [5.91, 4.528, 14.483], [4.838, 6.586, 16.588], [4.275, 4.083, 13.637], [10.193, 1.67, 13.225], [1.388, 1.543, 19.528], [5.164, 4.778, 16.499], [8.722, 4.164, 16.682], [1.801, 6.531, 15.884], [3.567, 5.036, 14.961], [7.027, 1.525, 17.601], [9.008, 9.597, 15.831], [8.871, 10.049, 13.941], [2.486, 7.861, 13.381], [2.689, 1.208, 16.238]]}, "run_times": ["melt and quench of 2 cells with the learned potential PET-MAD, 64 runs (170 atoms): 2,141 to 6,332 s each on 4 vCPUs (AMD EPYC, Intel Xeon).", "r²SCAN relaxation, 128 runs (170 atoms): 119 to 1,205 s each on 16 vCPUs (AMD EPYC, Intel Xeon).", "HSE06 single point, 4 runs (170 atoms): 407 to 812 s each on 16 vCPUs (AMD EPYC)."]}